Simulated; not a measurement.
{"formula": "Ba3Ge6O9N4", "space_group": "P3", "property": "Seebeck coefficient against doping and temperature", "of": {"carriers": "electrons"}, "method": {"name": "Boltzmann equation at a constant relaxation time, on HSE06's bands with spin–orbit coupling, as our own script fitted them to its levels and r²SCAN's", "program": "The DFT code and BoltzTraP2 26.3.1", "known_error": "In our only tests with gaps over 1 eV in r²SCAN, on three oxides and TiCoSb, whose gaps reach 2.2 eV, it fell short of all 14 measured coefficients, typically by a third."}, "notes": ["BoltzTraP2 interpolated the bands from 46 k-points that symmetry leaves distinct, and misses further points near the edges by about 1 meV.", "Each mass is that of one parabolic band with as many electrons and the same conductivity or Seebeck coefficient.", "The values without an axis are for grains of all orientations side by side.", "While one sign of carrier conducts, the coefficient depends on how the relaxation time changes with energy, and not on its length. The second set of values has scattering in proportion to the density of states, which in doped crystals missed measurements by more, nearly always falling short, and sometimes had the wrong sign.", "The highest power factor is sought among the dopings of 10¹⁷ to 10²¹ per cm³ that give the coefficient the carriers' own sign, and leave the Fermi level within 0.5 eV of the gap.", "Doping only moves the Fermi level in the static crystal's bands, which is crude at 10²¹ per cm³. Phonon drag and polarons are left out, and whether the crystal can be so doped or so heated isn't calculated.", "The remaining notes are on the crystal's structure and ground state.", "The gap in r²SCAN is typically 20 to 30% too narrow, by our tests."], "caution": "Some of these results are doubtful; see the notes after them.", "structure": {"cell": {"a": 7.54, "c": 6.974}, "sites": [["Ba", "1a", 0, 0, 0], ["Ba", "1b", "1/3", "2/3", 0.1364], ["Ba", "1c", "2/3", "1/3", 0.1728], ["Ge", "3d", 0.037, 0.7818, 0.4745], ["Ge", "3d", 0.4456, 0.0672, 0.6996], ["O", "3d", 0.0043, 0.3745, 0.9327], ["O", "3d", 0.1165, 0.42, 0.5178], ["O", "3d", 0.2935, 0.2886, 0.2378], ["N", "1a", 0, 0, 0.5334], ["N", "3d", 0.4197, 0.2936, 0.6432]], "relaxed_in": "r²SCAN", "starting_structure": "a guess, made by putting other elements into another crystal's structure, and relaxing or resizing it with learned potentials"}, "values": {"net_doping_per_cm3": [1e+18, 1e+19, 1e+20, 1e+21], "seebeck_coefficient_microvolt_per_K": {"300 K": [-373, -186, -56, null], "600 K": [-464, -270, -105, null], "900 K": [-519, -323, -144, null]}, "seebeck_coefficient_with_scattering_by_density_of_states_microvolt_per_K": {"300 K": [-323, -143, -33, null], "600 K": [-413, -221, -68, null], "900 K": [-465, -270, -98, null]}, "seebeck_coefficient_by_axis_microvolt_per_K": {"a": {"300 K": [-373, -186, -56, null], "600 K": [-465, -271, -106, null], "900 K": [-520, -324, -146, null]}, "c": {"300 K": [-373, -185, -55, null], "600 K": [-463, -268, -102, null], "900 K": [-515, -319, -138, null]}}, "conductivity_over_relaxation_time_1e18_per_ohm_m_s": {"300 K": [0.07, 0.69, 6.4, null], "600 K": [0.067, 0.67, 6.3, null], "900 K": [0.065, 0.64, 6.1, null]}, "conductivity_over_relaxation_time_by_axis_1e18_per_ohm_m_s": {"a": {"300 K": [0.075, 0.74, 6.9, null], "600 K": [0.072, 0.72, 6.8, null], "900 K": [0.069, 0.69, 6.6, null]}, "c": {"300 K": [0.061, 0.6, 5.5, null], "600 K": [0.058, 0.57, 5.3, null], "900 K": [0.055, 0.54, 5.1, null]}}, "fermi_level_above_the_conduction_band_bottom_eV": {"300 K": [-0.05, 0.03, 0.19, null], "600 K": [-0.15, -0.02, 0.17, null], "900 K": [-0.27, -0.09, 0.15, null]}, "conductivity_mass_in_electron_masses": {"300 K": [0.4, 0.41, 0.44, null], "600 K": [0.42, 0.42, 0.45, null], "900 K": [0.44, 0.44, 0.46, null]}, "seebeck_mass_in_electron_masses": {"300 K": [0.39, 0.39, 0.41, null], "600 K": [0.4, 0.4, 0.41, null], "900 K": [0.41, 0.41, 0.41, null]}, "highest_power_factor_over_relaxation_time_1e10_W_per_m_K2_s": {"300 K": 2.6, "600 K": 7.1, "900 K": 13}, "doping_at_that_power_factor_per_cm3": {"300 K": 2e+19, "600 K": 6e+19, "900 K": 1e+20}, "seebeck_coefficient_at_that_power_factor_microvolt_per_K": {"300 K": -130, "600 K": -135, "900 K": -137}, "gap_of_these_bands_eV": 4.76}, "ground_state": {"method": "r²SCAN", "program": "dft", "energy_above_hull_meV_per_atom": 1, "magnetic_order": "none"}, "notes_on_the_results": {"notes": ["The bands are r²SCAN's, corrected by a fit to HSE06's own levels at 34 k-points. Near the edges the fit misses a point that is left out of it by about 1 meV, on average.", "The bands have a gap of 4.76 eV, against a gap of 3.73 eV in r²SCAN with spin–orbit coupling.", "Within 0.3 eV of their bottom, the conduction bands have minima at Γ (one valley).", "A null Seebeck coefficient at one doping is where the Fermi level would lie over 0.5 eV beyond the gap, which wasn't calculated."]}, "run_times": {"this_property": ["r²SCAN+SOC single point with band energies, 4 runs (22 atoms, 36 k-points): from 11 s (bands at 4 k-points) to 85 s (bands at 49 k-points) on 16 vCPUs, summing to 2.8 min.", "Gaussian-process model of a hybrid's correction to the bands, 3 runs: 1 to 2 s each on 4 vCPUs (Intel Xeon), summing to 4 s.", "HSE06+SOC single point with band energies, 3 runs (22 atoms, 12 k-points, light settings): from 2.8 min (bands at 9 k-points) to 6.5 min (bands at 12 k-points) on 32 vCPUs, summing to 14 min.", "BoltzTraP2, band interpolation and Boltzmann transport (22 atoms, 26 bands, 46 irreducible k-points): 8 s on 4 vCPUs (Intel Xeon).", "BoltzTraP2, band interpolation and search for valleys (22 atoms, 26 bands, 46 irreducible k-points): 3 s on 4 vCPUs (Intel Xeon).", "Together these used 8.0 vCPU-hours."]}}